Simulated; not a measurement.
{"material": "amorphous Si₂N₂O", "defect": "interstitial C", "method": "These results are calculated by density functional theory, in the hybrid HSE06 unless a key names another functional. The film is modelled by 6 periodic cells, with no surface, which were chosen from 32 for a low energy, a wide gap and few dangling bonds. First the learned potential PET-MAD-S 1.6 quenched 1 from the melt at about 60 K/ps, with springs to keep hot anions from pairing; learned NEP potentials quenched 5 from the melt at about 4 K/ps and a chosen density, with springs against gas molecules, and the learned PET-MAD-S 1.6 annealed those. r²SCAN then aged each by keeping whichever of over 100 local disturbances lowered it, and r²SCAN+rVV10 relaxed it to zero stress. Plain r²SCAN then relaxed its atoms once more. Each site is a random hollow of a cell. The film only relaxes about the defect, and isn't melted or annealed with it, so an impurity that was there during growth may be bonded otherwise. The search can move the defect by a bond or more, and to another place at each charge. Our plane-wave PAW DFT code relaxed each charge at fixed volume and spin, first in r²SCAN (500 eV) from distorted starts and from the neighbouring charges' structures, and then in HSE06 (450 eV) from the best of those, at the k-point (¼, ¼, ¼), with Γ too for the band edges. Spin–orbit coupling and zero-point motion are left out. Charged cells have Kumagai and Oba's correction, and vertical levels that of Gake et al., both in our own code, with the film's dielectric constants from perturbation theory in r²SCAN, at Γ in one to three of its cells.", "known_error": "In our tests, mostly on vacancies, H and main-group guests in oxides and nitrides, a site's thermodynamic level in HSE06 moved by 0.05 eV in VASP at the same structures (root mean square), by 0.2 in a cell four times as large, and by 0.2 with 60% more starts, which moved a mean of six sites by 0.1. Most hardly moved, and a few by 1 eV or more. Those starts moved HSE06's vertical levels by 0.4 eV, and formation energies in both HSE06 and r²SCAN by 0.2, apart from two sites in Si₃N₄. Where we compared them, HSE06's gaps of such cells lay from about 1.5 eV under measured ones (SiO₂ and AlN) to about 1 over (Nb₂O₅), so whether a level near an edge is in a real film's gap isn't settled.", "check_against_measurements": "We found no measured level of an identified defect in an amorphous nitride. In HSE06, eleven vertical levels in amorphous oxides were 0.9 eV from measured absorption, photoemission and detrapping energies (root mean square), which misses our bar of 0.6, though an absorption also has the attraction that these leave out. The error in a change was 1.2 eV, against 2.1 for predicting none. HSE06's thermodynamic levels in two silicate glasses failed against redox potentials in melts: under 80% of pairs were in order, and changes were worse than predicting none. A melt compensates each charge and these cells don't, and the errors follow the defect's charge, by about 1 eV for each unit.", "definitions": "A level is the Fermi level at which two relaxed charges are equal in energy, whatever barrier lies between them. A vertical level keeps the atoms of its first charge, and has no attraction between electron and hole. Each method's edges are its own highest filled and lowest empty levels of the same cell with nothing added. They can be tail states, and they and the film's own traps can lie on the miscoordinated atoms that a fast quench leaves. U is the level at which a charge gains an electron less that at which it loses one. It is given only at sites where every carrier is on or beside the defect, and the spin on the C changes in both steps with no bond between anions made or broken, so its mean needn't be the difference of the mean levels. A carrier counts as spread if under about half of it lies in a sphere of 15 atoms' volume. So small a cell can't hold a shallow, hydrogen-like state. A state with no unpaired electron is spin-restricted. Each method has its own state of each charge, which is the lowest that it found, except that one with a spread carrier has to be 0.7 eV lower to count, and one with a carrier trapped elsewhere 0.5 eV. Charges that weren't tried can be lower, as the film itself can trap further carriers. A bond is any contact within 0.45 Å of the covalent radii's sum that no third atom bridges at over 80°. Formation energies have the Fermi level at the method's own valence edge, and exchange atoms with graphite. They leave out what the glass itself gained, where undoing the defect shows a gain. If the C held all the change, its formal valence would be the charge. An atom's spin or share is that in its Voronoi cell.", "charges_tried": ["+2", "+1", "0", "−1", "−2"], "charges_left_out_as_too_large_for_the_cell": ["+4", "+3", "−3", "−4"], "site": "4 of 6", "place_angstrom": [2.36, 1.95, 1.88], "the_host_cells_atoms_by_number_of_bonds_in_r2scan": {"N": {"2": 1, "3": 42, "4": 1}, "O": {"2": 21, "3": 1}, "Si": {"4": 43, "5": 1}}, "structure_before_relaxing_made_from_the_r2scan_host": {"lattice_angstrom": [[10.914, -0.054, 0.13], [-0.053, 10.966, 0.241], [0.13, 0.241, 10.804]], "positions_angstrom": {"N1": [7.07, 7.89, 7.65], "N2": [8.35, 8.56, 3.06], "N3": [9.15, 5.31, 3.82], "N4": [4.66, 2.95, 1.29], "N5": [0.16, 7.31, 9.92], "N6": [0.18, 7.77, 3.77], "N7": [9.4, 1.36, 2.13], "N8": [4.72, 7.59, 9.45], "N9": [7.15, 4.11, 5.3], "N10": [1.96, 6.48, 0.44], "N11": [10.13, 6.5, 1.86], "N12": [2.48, 6.41, 8.42], "N13": [0.32, 10.53, 9.38], "N14": [7.04, 9.57, 5.29], "N15": [10.69, 0.41, 7.08], "N16": [4.58, 2.88, 9.33], "N17": [0.65, 8.8, 1.21], "N18": [1.11, 5.06, 3.79], "N19": [4.57, 0.67, 7.57], "N20": [6.7, 1.43, 5.86], "N21": [6.26, 9.37, 9.93], "N22": [10.74, 10.15, 3.73], "N23": [9.74, 8.45, 8.15], "N24": [2.72, 9.41, 2.91], "N25": [6.81, 4.29, 10.28], "N26": [9.08, 0.67, 4.9], "N27": [0.22, 2.04, 4.36], "N28": [8.83, 8.58, 10.92], "N29": [4.14, 2.86, 6.56], "N30": [2.09, 1.67, 8.58], "N31": [4.63, 4.91, 4.65], "N32": [6.81, 4.12, 2.55], "N33": [9.22, 5.74, 6.67], "N34": [9.28, 2.9, 6.58], "N35": [4.42, 7.42, 1.33], "N36": [1.86, 0.17, 0.3], "N37": [9.03, 4.03, 0.93], "N38": [4.16, 11.0, 5.42], "N39": [3.83, 0.69, 2.48], "N40": [4.1, 5.25, 10.42], "N41": [7.07, 0.14, 3.15], "N42": [5.15, 9.08, 3.41], "N43": [2.75, 3.19, 3.56], "N44": [4.99, 5.14, 7.8], "O45": [4.12, 9.87, 0.55], "O46": [9.26, 8.27, 5.68], "O47": [2.71, 5.19, 6.16], "O48": [7.08, 1.91, 0.96], "O49": [8.5, 10.62, 9.13], "O50": [2.2, 10.32, 7.25], "O51": [0.53, 4.55, 7.42], "O52": [0.39, 3.21, 2.02], "O53": [0.66, 7.03, 6.59], "O54": [3.16, 6.91, 3.8], "O55": [2.4, 3.08, 10.89], "O56": [7.64, 10.5, 0.95], "O57": [7.62, 6.35, 1.67], "O58": [9.33, 3.99, 8.99], "O59": [6.92, 3.19, 7.84], "O60": [5.27, 2.46, 3.88], "O61": [7.24, 6.82, 5.12], "O62": [8.61, 6.26, 9.69], "O63": [4.64, 9.01, 7.33], "O64": [10.91, 2.27, 10.65], "O65": [2.31, 8.95, 9.78], "O66": [3.49, 5.1, 2.18], "Si67": [10.14, 1.57, 5.9], "Si68": [4.92, 8.69, 10.79], "Si69": [10.18, 0.81, 3.57], "Si70": [3.12, 10.66, 1.51], "Si71": [9.83, 4.28, 7.47], "Si72": [10.1, 2.67, 1.21], "Si73": [4.06, 10.4, 3.85], "Si74": [8.49, 4.71, 10.17], "Si75": [4.24, 4.56, 6.29], "Si76": [7.34, 8.14, 6.09], "Si77": [5.95, 3.99, 4.05], "Si78": [0.45, 7.12, 0.78], "Si79": [3.76, 2.05, 8.1], "Si80": [3.02, 5.13, 3.75], "Si81": [7.46, 0.29, 4.84], "Si82": [9.49, 7.61, 9.65], "Si83": [1.08, 3.31, 3.5], "Si84": [1.27, 9.93, 10.63], "Si85": [4.96, 1.43, 6.0], "Si86": [6.85, 9.4, 3.58], "Si87": [3.91, 3.59, 10.72], "Si88": [3.82, 10.33, 7.02], "Si89": [7.53, 2.85, 6.39], "Si90": [4.01, 2.37, 2.79], "Si91": [1.83, 7.37, 9.63], "Si92": [4.12, 6.09, 8.93], "Si93": [8.19, 5.49, 5.26], "Si94": [9.91, 10.19, 8.44], "Si95": [7.82, 0.76, 1.75], "Si96": [9.74, 8.76, 4.12], "Si97": [0.96, 9.08, 2.88], "Si98": [5.79, 8.5, 8.45], "Si99": [8.3, 4.97, 2.28], "Si100": [8.69, 7.56, 1.66], "Si101": [5.88, 3.93, 8.82], "Si102": [3.5, 6.02, 0.91], "Si103": [1.57, 5.78, 7.13], "Si104": [6.31, 3.32, 1.07], "Si105": [1.55, 1.88, 10.25], "Si106": [3.93, 7.98, 2.88], "Si107": [10.0, 7.32, 6.88], "Si108": [7.79, 9.88, 10.4], "Si109": [1.26, 0.34, 7.84], "Si110": [10.73, 6.05, 3.49], "C111": [2.36, 1.95, 1.88]}}, "gap_in_hse06_ev": 4.78, "gap_in_r2scan_ev": 3.81, "levels": [{"charges": "+2/+1", "above_valence_edge_in_hse06_ev": 2.03, "below_conduction_edge_in_hse06_ev": 2.74, "above_valence_edge_in_r2scan_ev": 1.2}, {"charges": "+1/0", "above_valence_edge_in_hse06_ev": 0.99, "below_conduction_edge_in_hse06_ev": 3.79, "above_valence_edge_in_r2scan_ev": 0.57}, {"charges": "0/−1", "above_valence_edge_in_hse06_ev": 3.7, "below_conduction_edge_in_hse06_ev": 1.07, "above_valence_edge_in_r2scan_ev": 2.98}, {"charges": "−1/−2", "above_valence_edge_in_hse06_ev": 2.33, "below_conduction_edge_in_hse06_ev": 2.45, "above_valence_edge_in_r2scan_ev": 1.65}, {"charges": "+2/0", "above_valence_edge_in_hse06_ev": 1.51, "below_conduction_edge_in_hse06_ev": 3.27, "above_valence_edge_in_r2scan_ev": 0.88}, {"charges": "0/−2", "above_valence_edge_in_hse06_ev": 3.02, "below_conduction_edge_in_hse06_ev": 1.76, "above_valence_edge_in_r2scan_ev": 2.31}], "vertical_levels": [{"from_charge": "+2", "to_charge": "+1", "above_valence_edge_in_hse06_ev": 3.93, "below_conduction_edge_in_hse06_ev": 0.84}, {"from_charge": "+1", "to_charge": "+2", "above_valence_edge_in_hse06_ev": -0.79, "below_conduction_edge_in_hse06_ev": 5.57, "notes_on_hse06": ["Here it lies within the valence band."]}, {"from_charge": "+1", "to_charge": "0", "above_valence_edge_in_hse06_ev": 2.24, "below_conduction_edge_in_hse06_ev": 2.54}, {"from_charge": "0", "to_charge": "+1", "above_valence_edge_in_hse06_ev": 0.07, "below_conduction_edge_in_hse06_ev": 4.71}, {"from_charge": "0", "to_charge": "−1", "above_valence_edge_in_hse06_ev": 4.77, "below_conduction_edge_in_hse06_ev": 0.0}, {"from_charge": "−1", "to_charge": "0", "above_valence_edge_in_hse06_ev": 2.58, "below_conduction_edge_in_hse06_ev": 2.19}, {"from_charge": "−1", "to_charge": "−2", "above_valence_edge_in_hse06_ev": 5.81, "below_conduction_edge_in_hse06_ev": -1.03, "notes_on_hse06": ["Here it lies within the conduction band."]}], "u_by_charge_in_hse06_ev": {"+1": -1.05, "0": 2.72, "−1": -1.38}, "states_in_hse06": [{"charge": "+2", "unpaired_electrons": 0, "carriers": "on or beside the defect", "lowest_of_the_charges_tried_at_fermi_levels": "below 1.51 eV", "formation_energy_in_r2scan_ev": 1.2, "correction_included_in_hse06_ev": 1.12, "bonds_of_the_added_C": "N at 1.26, N at 1.52, Si at 1.99 Å", "other_minima": [{"uncorrected_energy_over_this_in_hse06_ev": 0.33, "unpaired_electrons": 0}], "unpaired_electrons_tried_in_either_method": [0, 2], "starts": {"HSE06": 2, "r²SCAN": 28}, "largest_force_ev_per_angstrom": 0.018, "relaxed_positions_of_atoms_that_moved_over_0.15_angstrom": {"N7": [9.53, 1.47, 2.02], "N14": [7.22, 9.7, 5.26], "N18": [1.22, 5.25, 3.8], "N26": [9.31, 0.93, 4.74], "N27": [0.85, 2.15, 5.15], "N35": [4.42, 7.22, 1.42], "N39": [4.02, 0.56, 2.38], "N41": [7.23, 0.22, 3.1], "N43": [2.26, 2.56, 3.24], "O45": [4.08, 9.64, 0.56], "O47": [2.71, 5.36, 6.06], "O52": [0.34, 3.72, 1.78], "O54": [3.28, 7.12, 3.96], "O60": [5.08, 2.5, 3.91], "O66": [3.05, 4.9, 2.29], "Si67": [10.23, 1.59, 6.02], "Si68": [4.97, 8.51, 10.84], "Si69": [10.4, 0.84, 3.39], "Si72": [10.12, 2.82, 1.09], "Si80": [2.94, 5.59, 4.29], "Si81": [7.67, 0.42, 4.76], "Si83": [1.62, 4.02, 2.67], "Si90": [3.94, 2.21, 2.72], "Si95": [7.93, 0.83, 1.69], "Si102": [3.4, 5.89, 0.98], "C111": [1.06, 1.91, 3.93]}}, {"charge": "+1", "unpaired_electrons": 1, "carriers": "on or beside the defect", "formation_energy_in_r2scan_ev": 2.4, "correction_included_in_hse06_ev": 0.32, "bonds_of_the_added_C": "N at 1.24, Si at 1.91, Si at 1.95 Å", "atoms_with_most_spin": [{"atom": "N27", "spin": 0.36, "from_the_added_atom_angstrom": 1.2, "bonds": "C at 1.24, Si at 1.75 Å"}, {"atom": "N43", "spin": 0.2, "from_the_added_atom_angstrom": 2.5, "bonds": "Si at 1.60, Si at 1.64 Å"}, {"atom": "C111", "spin": 0.16}], "unpaired_electrons_tried_in_either_method": [1], "starts": {"HSE06": 1, "r²SCAN": 26}, "largest_force_ev_per_angstrom": 0.04, "relaxed_positions_of_atoms_that_moved_over_0.15_angstrom": {"N15": [10.6, 0.26, 7.2], "N18": [1.27, 5.19, 3.66], "N26": [9.16, 0.82, 4.88], "N27": [0.58, 2.17, 5.34], "N39": [4.03, 0.63, 2.39], "N43": [2.75, 2.97, 3.3], "O52": [0.3, 3.51, 1.82], "O54": [3.28, 7.09, 3.88], "Si67": [10.03, 1.48, 6.2], "Si80": [3.11, 5.44, 3.83], "Si83": [1.27, 3.57, 3.09], "Si90": [4.12, 2.3, 2.68], "Si94": [9.89, 10.1, 8.57], "C111": [0.51, 2.14, 4.11]}}, {"charge": "0", "unpaired_electrons": 0, "carriers": "on or beside the defect", "lowest_of_the_charges_tried_at_fermi_levels": "above 1.51 eV and below 3.02 eV", "formation_energy_in_r2scan_ev": 2.96, "bonds_of_the_added_C": "N at 1.28, Si at 1.83, Si at 1.90 Å", "unpaired_electrons_tried_in_either_method": [0, 2], "starts": {"HSE06": 1, "r²SCAN": 35}, "largest_force_ev_per_angstrom": 0.035, "relaxed_positions_of_atoms_that_moved_over_0.15_angstrom": {"N15": [10.61, 0.23, 7.2], "N18": [1.24, 5.18, 3.59], "N27": [0.52, 2.25, 5.34], "N34": [9.2, 2.84, 6.71], "N43": [2.87, 3.33, 3.37], "O52": [0.38, 3.43, 1.77], "O66": [3.79, 5.22, 2.18], "Si67": [10.06, 1.45, 6.18], "Si80": [3.15, 5.21, 3.68], "Si83": [1.25, 3.51, 3.14], "Si94": [9.9, 10.07, 8.56], "C111": [0.45, 2.15, 4.07]}}, {"charge": "−1", "unpaired_electrons": 1, "carriers": "on or beside the defect", "formation_energy_in_r2scan_ev": 5.95, "correction_included_in_hse06_ev": 0.22, "bonds_of_the_added_C": "N at 1.38, Si at 1.77, Si at 1.81 Å", "atoms_with_most_spin": [{"atom": "C111", "spin": 0.4}, {"atom": "N27", "spin": 0.34, "from_the_added_atom_angstrom": 1.4, "bonds": "C at 1.38, Si at 1.67 Å"}], "unpaired_electrons_tried_in_either_method": [1, 3], "starts": {"HSE06": 1, "r²SCAN": 25}, "largest_force_ev_per_angstrom": 0.017, "relaxed_positions_of_atoms_that_moved_over_0.15_angstrom": {"N15": [10.55, 0.23, 7.23], "N18": [1.24, 5.19, 3.6], "N27": [0.72, 1.99, 5.4], "N43": [2.87, 3.37, 3.37], "O52": [0.4, 3.46, 1.76], "O66": [3.81, 5.23, 2.18], "Si67": [10.15, 1.46, 6.13], "Si80": [3.14, 5.19, 3.67], "Si83": [1.21, 3.47, 3.19], "Si94": [9.88, 10.08, 8.59], "C111": [0.48, 2.11, 4.06]}}, {"charge": "−2", "unpaired_electrons": 0, "carriers": "on or beside the defect", "lowest_of_the_charges_tried_at_fermi_levels": "above 3.02 eV", "formation_energy_in_r2scan_ev": 7.59, "correction_included_in_hse06_ev": 0.59, "bonds_of_the_added_C": "N at 1.57, Si at 1.77, Si at 1.81, Si at 1.84 Å", "unpaired_electrons_tried_in_either_method": [0, 2], "starts": {"HSE06": 1, "r²SCAN": 30}, "largest_force_ev_per_angstrom": 0.043, "relaxed_positions_of_atoms_that_moved_over_0.15_angstrom": {"N5": [0.19, 7.36, 10.15], "N6": [-0.35, 7.41, 4.65], "N10": [2.03, 6.62, 0.57], "N11": [10.37, 6.97, 2.22], "N12": [2.49, 6.22, 8.61], "N14": [6.91, 9.64, 5.31], "N17": [0.94, 9.15, 1.15], "N24": [2.71, 9.16, 3.46], "N30": [1.95, 1.93, 8.26], "N35": [4.48, 7.36, 1.49], "N36": [2.23, 0.3, -0.44], "N39": [2.04, 0.43, 2.18], "O45": [3.98, 9.71, 0.64], "O46": [9.09, 8.69, 5.87], "O53": [0.79, 6.99, 6.87], "O54": [3.16, 6.74, 3.87], "O55": [2.33, 3.19, 10.72], "O57": [7.85, 6.33, 1.63], "O61": [7.36, 6.92, 5.2], "O63": [4.55, 9.04, 7.47], "O65": [2.29, 8.87, 9.56], "Si68": [4.94, 8.63, 10.93], "Si70": [3.14, 10.99, 1.15], "Si76": [7.42, 8.28, 6.17], "Si78": [0.61, 7.45, 0.96], "Si84": [1.46, 10.02, 10.38], "Si97": [1.31, 9.86, 2.74], "Si100": [8.79, 7.65, 1.74], "Si103": [1.61, 5.68, 7.26], "Si105": [1.53, 2.0, 9.97], "Si106": [3.88, 7.92, 3.05], "Si107": [10.17, 7.35, 6.57], "Si109": [1.19, 0.45, 7.7], "Si110": [10.67, 6.03, 3.72], "C111": [3.55, 0.66, 2.52]}}]}